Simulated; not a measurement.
{"formula": "TiTaCuAu", "space_group": "P4mm", "property": "optical response and colour of a metal", "method": {"name": "r²SCAN", "program": "dft", "known_error": "In our tests on 21 metals, its reflectance near 633 nm missed the measured one by 4 percentage points in the median, but by 19 to 28 in copper, TiN and AuAl₂, and in an earlier test by 38 in VN."}, "notes": ["The spectrum is that of independent particles, without local fields or spin–orbit coupling. The free electrons' damping isn't calculated, but taken as 0.1 eV. The transitions between bands are smeared by 0.1 eV, and their lifetimes, which would smooth peaks and dips, are left out.", "A reflectance is a flat surface's at normal incidence, and the colour is that of its mirror reflection in daylight. They and ε are means over polarisations. The film is free-standing and has that mean ε, and the sunlight is AM1.5G. The sphere is far smaller than the wavelength, and a value for a range is a mean over photon energy.", "r²SCAN puts the filled d bands of Cu and Au too high, so any transitions from them begin too low, in a true metal by some tenths of an eV.", "The lowest plasmon is taken as the first energy at which ε₁ rises through zero with an ε₂ under 2, or under 5 if that zero is sharp. The strongest peak of energy loss can lie far higher. Over 8 eV ε₁ often grazes zero, so the plasmon can be many eV wide, and another zero could have counted. Its energy hasn't been tested against measurement."], "structure": {"cell": {"a": 3.229, "c": 6.046}, "sites": [["Ti", "1a", 0, 0, 0], ["Ta", "1b", 0.5, 0.5, 0.2832], ["Cu", "1a", 0, 0, 0.5135], ["Au", "1b", 0.5, 0.5, 0.7526]], "relaxed_in": "r²SCAN", "starting_structure": "a calculated one from the Alexandria database"}, "values": {"unscreened_plasma_energy_of_free_electrons_eV": 3.36, "least_unscreened_plasma_energy_over_polarisations_eV": 1.73, "polarisation_of_plasmon_and_onset": "across c", "lowest_plasmon_eV": 15.11, "interband_onset_eV": null, "reflectance_percent": {"450 nm": 56, "550 nm": 58, "633 nm": 55, "650 nm": 55}, "permittivity_at_633_nm": {"ε1": 13, "ε2": 29}, "interband_ε2": {"0.5 eV": 43, "0.75 eV": 31, "1 eV": 26, "1.25 eV": 22, "1.5 eV": 20, "2 eV": 30, "3 eV": 16, "5 eV": 9.6}, "colour_CIELAB": {"L*": 80, "a*": -3, "b*": 2, "C*": 4}, "sunlight_absorbed_by_an_opaque_piece_percent": 45, "daylight_through_a_10_nm_film_percent": 14, "width_of_hyperbolic_range_eV": 0.0, "absorption_of_a_small_sphere_in_water_um2_per_um3": {"400 to 700 nm": 11, "700 to 1350 nm": 4.2}, "mean_interband_ε2_from_800_to_2500_nm": 27}, "ground_state": {"method": "r²SCAN", "program": "dft", "energy_above_hull_meV_per_atom": 48, "magnetic_order": "none"}, "notes_on_the_results": {"notes": ["The free electrons' plasma energy is 3.36 eV (3.9 across c and 1.7 along c). The plasmon is given for light polarised across c, where the crystal conducts best. That polarisation's ε₁ first rises through zero at 0.92 eV, but with an ε₂ of 28 that is too damped to count as a plasmon. The lowest zero that is sharp, or has little loss, is the plasmon at 15.11 eV.", "Up to 8 eV, the mean ε₂ of the transitions between bands has a local peak of 29 at 2.2 eV. For light polarised across c, the ε₂ of the transitions between bands is already over 1 at 0.3 eV, the lowest energy that is looked at, so no onset is given. A clear window, in which it stays under 1 just above the plasmon, is looked for only where the plasmon lies under 5 eV.", "At 633 nm, depending on the polarisation, it reflects 54% across c and 57% along c, a contrast of 3 points.", "The absorption of a small sphere of it in water has no strong, clear peak between 0.5 and 5 eV, but rises to 54 μm² per μm³ by 5 eV. The sphere's plasmon needs ε₁ near −3.5 and a small ε₂.", "From 3.00 eV to 3.96 eV, ε₁ is negative for one polarisation and positive for another, and that is the widest of several such stretches. But to count as hyperbolic it has to be larger in size than ε₂ in both, and no such range is 0.05 eV wide. Within that stretch it comes nearest at 3.82 eV, where ε is −2.3 + 13i across c and 3.2 + 19i along c."]}, "run_times": {"this_property": ["r²SCAN single point with independent-particle optics (4 atoms, 968 k-points, 484-point k-mesh for the optics, 62 bands, k·p interpolation between the k-points): 35 s on 4 vCPUs (AMD EPYC)."]}}